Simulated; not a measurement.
{"formula": "Mg4Ag2Au3", "space_group": "C2/m", "property": "plasma frequency and Fermi velocity", "method": {"name": "r²SCAN", "program": "The DFT code and BoltzTraP2 26.3.1", "known_error": "In our tests on 28 metals, its plasma frequencies missed the measured ones by 13% in the median and were mostly too high, most of all in the magnets Fe and FeSn, at 1.7 and 2.6 times the measured."}, "notes": ["BoltzTraP2 interpolated the bands from 2647 irreducible k-points. The sums over the Fermi surface are at 300 K, without spin–orbit coupling. The plasma frequency is Drude's, unscreened. All electrons are taken to have one mean free path λ, which isn't calculated. Correlations that make electrons heavier are left out."], "values": {"plasma_frequency_eV": 7.49, "rms_fermi_velocity_1e5_m_per_s": 11.8, "resistivity_times_mean_free_path_1e-16_ohm_m2": 10.7, "lowest_plasma_frequency_eV": 7.11, "highest_plasma_frequency_eV": 7.7, "resistivity_times_mean_free_path_along_best_axis_1e-16_ohm_m2": 10.2, "resistivity_times_mean_free_path_along_worst_axis_1e-16_ohm_m2": 11.6}, "structure": {"cell": {"a": 8.042, "b": 4.575, "c": 8.603, "beta": 91.23}, "sites": [["Mg", "4i", 0.0034, 0, 0.3283], ["Mg", "4i", 0.3346, 0, 0.1049], ["Ag", "4i", 0.3304, 0, 0.7692], ["Au", "2a", 0, 0, 0], ["Au", "4i", 0.3351, 0, 0.427]], "relaxed_in": "r²SCAN", "starting_structure": "a calculated one from the Alexandria database"}, "ground_state": {"method": "r²SCAN", "program": "dft", "energy_above_hull_meV_per_atom": 54, "magnetic_order": "none"}, "notes_on_the_results": {"notes": ["The plasma frequency is 7.70 eV at 9° from the normal to the bc plane, 7.64 along b and 7.11 at 9° from c, with a root mean square of 7.49. On their own k-mesh, these sums have 0.27 states per eV and atom at the Fermi level.", "The resistivity times λ is 10.2 × 10⁻¹⁶ Ω m² at 8° from the normal to the bc plane, 10.3 along b and 11.6 at 8° from c, with a harmonic mean of 10.7."]}, "run_times": {"this_property": ["r²SCAN single point with band energies, 9 runs (9 atoms, 300 k-points): from 11 s (bands at 141 k-points) to 24 s (bands at 882 k-points) on 16 vCPUs (AMD EPYC), summing to 2.5 min.", "BoltzTraP2, band interpolation and Boltzmann transport, 4 runs (9 atoms, 6 bands): from 15 s (141 irreducible k-points) to 52 s (2,647 irreducible k-points) on 4 vCPUs (AMD EPYC), summing to 98 s.", "Together these used 47 vCPU-minutes."]}}